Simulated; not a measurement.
{"formula": "NaBa2NpO6", "space_group": "C2/m", "property": "effective masses", "method": {"name": "r²SCAN without spin–orbit coupling or phonons, as the bare bands' conductivity masses, averaged over each edge's carriers at 300 K", "program": "The DFT code and BoltzTraP2 26.3.1"}, "notes": ["A carrier's mass is the harmonic mean over directions.", "The distance to the next band is the least at one k-point, among the states within 0.1 eV of the edge.", "Values are capped at 50 mₑ. A heavier mass is only rough, and the interpolation's noise can make it far too light.", "In reality an actinide's 5f bands are much changed by spin–orbit coupling and by correlation, which are left out, so the figures for any edge that is made of them are only a rough guide.", "Coordinates of k are in the reciprocal axes of the conventional cell.", "The remaining notes are on the crystal's structure and ground state.", "Where empty 5f levels set the gap, that in r²SCAN can be far narrower than a hybrid functional's, and we haven't tested it against measurement.", "With spin–orbit coupling a gap in r²SCAN is usually too narrow, so it needn't be nearer the real one than the gap without."], "caution": "Some of these results are doubtful; see the notes after them.", "structure": {"cell": {"a": 10.526, "b": 6.027, "c": 6.159, "beta": 125.59}, "sites": [["Na", "2a", 0, 0, 0], ["Ba", "4i", 0.2514, 0, 0.7461], ["Np", "2d", 0, 0.5, 0.5], ["O", "4i", 0.2713, 0, 0.1997], ["O", "8j", 0.0391, 0.267, 0.3111]], "relaxed_in": "r²SCAN", "starting_structure": "a calculated one from the Alexandria database"}, "values": {"electron_mass_mₑ": "over 50", "electron_masses_by_direction_mₑ": {"at 4° from the normal to the ab plane": "over 50", "at 4° from a": "over 50", "along b": "over 50"}, "electron_density_of_states_mass_mₑ": "over 50", "conduction_bottom_at": "zone-boundary point k = (0.5, 0.5, 0)", "distance_to_the_next_conduction_band_eV": 0.93, "hole_mass_mₑ": 4.4, "hole_masses_by_direction_mₑ": {"along b": 2.9, "at 5° from c": 3.8, "at 5° from the normal to the bc plane": 15}, "hole_density_of_states_mass_mₑ": 7.3, "effective_density_of_valence_states_at_300_K_per_cm3": 4.9e+20, "valence_top_at": "near k = (0, 0.56, 0)", "distance_to_the_next_valence_band_eV": 0.09}, "ground_state": {"method": "r²SCAN", "program": "dft", "energy_above_hull_meV_per_atom": 0, "magnetic_order": "none"}, "notes_on_the_results": {"notes": ["The conduction band comes within 0.02 eV of its bottom at a point near k = (0, 0.56, 0) too.", "Electrons, whose edge lies at the zone-boundary point k = (0.5, 0.5, 0): 2200 mₑ at 4° from the normal to the ab plane, 3900 at 4° from a and 4200 along b, with a harmonic mean of 3100. Their band comes within 0.02 eV of that edge at a point near k = (0, 0.56, 0), where the gap counts as direct. Their density-of-states mass, with all bands and valleys, is 57 mₑ. At the edge's own wavevector, the next band lies 1.02 eV higher. Among the states within 0.1 eV of the edge, that vertical distance falls to about 0.93 eV.", "The gap of these bands, 1.31 eV, is well under HSE06's with spin–orbit coupling, 2.76, so their edges may be other states than the real ones, or have other shapes."], "on_the_method": {"known_error": "We have no test on bands as narrow as its electrons' and holes', whose masses depend strongly on the functional, and whose real carriers often hop as small polarons."}}, "run_times": {"this_property": ["r²SCAN single point with band energies, 2 runs (10 atoms, 4×4×4 k-mesh): 18 s (bands at 28 k-points) and 29 s (bands at 100 k-points) on 4 vCPUs (Intel Xeon).", "r²SCAN single point with band energies, 3 runs (10 atoms, 4×4×4 k-mesh): from 6 s (bands at 320 k-points) to 14 s (bands at 301 k-points) on 16 vCPUs, summing to 27 s.", "BoltzTraP2, band interpolation and Boltzmann transport (10 atoms, 4 bands, 393 irreducible k-points): 6 s on 4 vCPUs (Intel Xeon).", "Together these used 11 vCPU-minutes."]}}